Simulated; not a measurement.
{"formula": "La5CoGa", "space_group": "C2/c", "property": "magnetic ground state among collinear orders", "method": {"name": "r²SCAN", "program": "dft", "known_error": "On metals of V to Ni other than oxides and halides in our tests, it told rightly whether a magnet has a net moment or is an antiferromagnet in 82 of 96, made strong magnets' net moments 14% too large on average, and gave moments to 13 of 22 that have no magnetic order. Its competing phases and elements may have used any of our builds. Put on one zero, their energies agreed within 0.13 meV per atom in nine of ten, but about one magnetic run in fifty ended in another state."}, "notes": ["The moments are spins alone, and a site's is that within a sphere whose radius is about 0.4 of its atom's shortest bond.", "The polarisation is averaged over about 0.1 eV.", "r²SCAN puts the magnetic metals Cr, Fe and Co too low in energy beside many of their compounds, so one that has been made can seem unstable, most of all where that element is among its competing phases.", "This is the lowest state found from ten collinear starts."], "caution": "Some of these results are doubtful; see the notes after them.", "values": {"magnetic_order": "ferromagnetic", "kind_of_order_is_decided_in_this_method": false, "net_moment_μB_per_formula_unit": 0.22, "magnetisation_T": 0.012, "site_moments_μB": {"Co": 0.04}, "spin_polarisation_at_fermi_level_percent": 2}, "structure": {"cell": {"a": 10.338, "b": 7.205, "c": 11.677, "beta": 105.55}, "sites": [["La", "4e", 0, 0.0412, 0.25], ["La", "8f", 0.103, 0.309, 0.5415], ["La", "8f", 0.2373, 0.2143, 0.1405], ["Co", "4a", 0, 0, 0], ["Ga", "4e", 0, 0.472, 0.25]], "relaxed_in": "r²SCAN", "starting_structure": "a calculated one from the Alexandria database"}, "ground_state": {"method": "r²SCAN", "program": "dft", "energy_above_hull_meV_per_atom": 99}, "notes_on_the_results": {"notes": ["Its moments are too faint for the states to be ranked, so the kind of order isn't decided.", "DFT often gives a metal weak moments that the real one lacks, so this one's may not be real."]}}